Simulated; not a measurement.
{"formula": "C18H12CuN6S4", "space_group": "P-1", "property": "orbital make-up of the electronic states", "method": {"name": "r²SCAN+rVV10, with Löwdin's projections of the states", "program": "our DFT code", "known_error": "In our tests on 61 crystals, our DFT code and VASP agreed within 0.05 eV on a centre and 1 point on a share nine times in ten, but another choice of orbitals often changes a share by 10 to 60% of itself, and typically moves a centre by 0.1 eV, or by 0.3 for an early metal's d and 0.7 for a metal's p."}, "notes": ["Our DFT code projects the states on free atoms' orbitals, made orthogonal by Löwdin's method, and our own script averages over energy, so counts and shares are approximate.", "A shell's centre is the mean energy of the middle 80% of its filled states, over all its element's atoms, and its marks are the means around their 10% and 90% points. Its count includes its share of the bonds, so a formally empty shell has one too.", "Energies are from the valence-band top, and states are counted down to −12 eV. A shell may have gaps between its marks, so its centre is a mean and needn't be a level. Weight in a distant band can pull a mark far out, and the centre too.", "The shares of the highest filled and the lowest empty state are means over any states that are degenerate with them. Those within 0.3 eV can differ, since a flatter band nearby can outweigh that state.", "The rest of the states lies in shells that aren't named, such as most elements' outer s, or in no orbital, as between the atoms. Most metals' empty p shells aren't projected on, so their neighbours' counts and shares take in part of that weight.", "The remaining notes are on the crystal's structure and ground state.", "Without a U, the gap in r²SCAN+rVV10 of a compound with moments on an open d shell can be several times too narrow.", "r²SCAN+rVV10 can choose the wrong magnetic order, or give one to a crystal that really has none."], "caution": "Some of these results are doubtful; see the notes after them.", "structure": {"cell": {"a": 7.424, "b": 8.954, "c": 9.211, "alpha": 115.76, "beta": 95.1, "gamma": 108.2}, "sites": [["Cu", "1a", 0, 0, 0], ["C", "2i", 0.1551, 0.4848, 0.27], ["C", "2i", 0.1741, 0.7729, 0.4631], ["C", "2i", 0.2223, 0.4592, 0.3983], ["C", "2i", 0.2428, 0.7534, 0.5951], ["C", "2i", 0.263, 0.1911, 0.8342], ["C", "2i", 0.2669, 0.5949, 0.562], ["C", "2i", 0.3227, 0.2566, 0.7249], ["C", "2i", 0.3988, 0.2057, 0.9576], ["C", "2i", 0.3991, 0.6982, 0.0147], ["N", "2i", 0.1328, 0.6391, 0.3063], ["N", "2i", 0.2331, 0.6153, 0.989], ["N", "2i", 0.3646, 0.3025, 0.6281], ["H", "2i", 0.0829, 0.6554, 0.2091], ["H", "2i", 0.117, 0.3877, 0.1385], ["H", "2i", 0.1488, 0.8899, 0.4753], ["H", "2i", 0.2412, 0.3355, 0.3705], ["H", "2i", 0.2762, 0.8602, 0.7219], ["H", "2i", 0.3212, 0.576, 0.6632], ["S", "2i", 0.0129, 0.0826, 0.7992], ["S", "2i", 0.3307, 0.1092, 0.081]], "relaxed_in": "r²SCAN+rVV10", "starting_structure": "a measured one from the Crystallography Open Database"}, "values": {"filled_shells": {"Cu 3d": {"electrons_per_atom": 9.5, "centre_eV": -3.1, "lower_mark_eV": -4.6, "upper_mark_eV": -1.9}, "C 2p": {"electrons_per_atom": 2.5, "centre_eV": -6.17, "lower_mark_eV": -10.0, "upper_mark_eV": -3.2}, "N 2p": {"electrons_per_atom": 3.3, "centre_eV": -5.23, "lower_mark_eV": -8.8, "upper_mark_eV": -3.4}, "H 1s": {"electrons_per_atom": 0.6, "centre_eV": -7.4, "lower_mark_eV": -10.4, "upper_mark_eV": -5.2}, "S 3p": {"electrons_per_atom": 4.3, "centre_eV": -3.15, "lower_mark_eV": -6.6, "upper_mark_eV": -0.6}}, "shares_within_0.3_eV_of_the_valence_band_top_percent": {"S 3p": 66, "Cu 3d": 15, "C 2p": 9, "N 2p": 6, "the rest": 4}, "shares_within_0.3_eV_of_the_conduction_band_bottom_percent": {"S 3p": 51, "Cu 3d": 33, "N 2p": 5, "C 2p": 4, "the rest": 6}, "shares_of_the_highest_filled_state_percent": {"S 3p": 67, "Cu 3d": 19, "N 2p": 4, "C 2p": 4, "the rest": 5}, "shares_of_the_lowest_empty_state_percent": {"S 3p": 50, "Cu 3d": 34, "C 2p": 5, "N 2p": 5, "the rest": 6}, "other_spins_edge_below_the_valence_band_top_eV": 0.24, "other_spins_edge_above_the_conduction_band_bottom_eV": 0.62, "top_and_bottom_have_opposite_spins": true}, "ground_state": {"method": "r²SCAN+rVV10", "program": "our DFT code", "energy_above_hull_meV_per_atom": 289, "magnetic_order": "ferromagnetic", "kind_of_order_is_decided_in_this_method": false}, "notes_on_the_results": {"notes": ["What a shell has below the lowest energy that is counted, as in the 2s bands of N, O and F, is left out, so its count can be short. That limit may run through a band here, so the marks and centres of C 2p and H 1s may depend on it.", "The remaining notes are on the crystal's structure and ground state.", "The magnetic order is undecided, since the lowest states are too close to rank with confidence. The spins lie 7.4 Å or more apart and hardly couple, so they would be paramagnetic at all but the lowest temperatures."]}, "run_times": {"this_property": ["Our DFT code, r²SCAN+rVV10 single point with density of states (41 atoms, 80 k-points, 448-point k-mesh for the density of states, spin-polarised): 4.4 min on 16 vCPUs (AMD EPYC)."]}}